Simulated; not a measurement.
{"step": "SiClF3* → SiClF2* + F*", "face": "tetragonal MoSi₂(110)", "about": "Part of a network of reactions for the thermal atomic layer deposition of MoSi2 on itself. The slab was cut from the crystal at rev-vdW-DF2's lattice (a = 3.215, c = 7.867 Å), and is 6.8 Å thick, with its lowest 50% of atoms held and Mo and Si outermost. In rev-vdW-DF2 its surface energy is 8% above that of the lowest face that was tried, (112), at chemical potentials midway between those of the film's equilibria with its two neighbouring solids. In rev-vdW-DF2's tests of this slab with Cl, CO and an adatom, a finer k-mesh than the energies' moved an energy of adsorption by up to 0.005 eV (0.2%), a wider cell (where the site was the same) by 0.007 eV (0.3%), and more held layers by 0.04 eV (2.1%), where the percentages are of those energies' mean size. The film is taken to be this form of the crystal, though it may grow in another, or be amorphous.", "method": "Plane-wave PAW DFT in our DFT code. rev-vdW-DF2 made the structures and vibrations, from starts that learned potentials proposed, and r²SCAN+rVV10, optB88-vdW and RPBE are single points on those structures. optB88-vdW is close kin to rev-vdW-DF2, so their agreement shows little, and RPBE has no dispersion, so it binds large fragments too weakly. A star marks what is adsorbed. Each fragment is alone in its cell on a clean face, where a film that grows is crowded and rough. Energies are electronic, with no zero-point energy unless they say so. The slab is Mo28Si56, with its lowest 42 atoms held, in a cell of 1.25 nm² by 25 Å, with a dipole correction. Its k-mesh is 2×2 shifted for structures and 3×3 for energies, which are extrapolated from a Gaussian smearing of 0.2 eV. Each energy had a search for lower electronic states. rev-vdW-DF2's also tested for a magnet, and the other methods have spin only where it found one. Wavenumbers are with the slab held still, so by the reduced mass the stretch of a bond to one of its atoms is too low, by up to about half where that atom is much the lighter. Reactants and products are each at their lowest found, and apart, from runs that aren't among those timed here. For a metal complex that any cycle doses, a whole silane, H2, O2, O3 and N2O, that is only among the forms in which it lands from the gas. Free molecules and solids were relaxed in rev-vdW-DF2 too, in cells and meshes of their own, and each method has one cutoff for them and the slab. Atoms count as bonded within 1.22 times the sum of their covalent radii plus 0.1 Å, and hollows of different stacking aren't told apart.", "search": "The learned potential PET-MAD began 36 scans and 80 guesses with the bonds half made, and refined the lowest, which it also tried at 24 other places. Another learned potential climbed from 32 copies of the lowest tops. DFT tried 3 of the lowest paths, and a lower one may exist. Moves between sites and conformers are taken to be faster than the step. One calculator jumped between all these structures, which is the likely cause of any warning on its trajectory's energy.", "known_errors": ["Against 15 barriers of small molecules on Ru, Rh, Ir and NiAl, derived from measurements (three are those of functionals that match molecular beams, one of them RPBE), the mean absolute error was 0.41 eV (46% of the mean size) in rev-vdW-DF2, 0.50 (55%) in r²SCAN+rVV10, 0.35 (39%) in optB88-vdW and 0.16 (18%) in RPBE. On average rev-vdW-DF2 put the 7 from the gas 0.56 eV (77%) too low, the 5 splittings on the surface 0.29 eV (31%) too low and the 3 recombinations 0.28 eV (22%) too high. In rev-vdW-DF2, 29 differences between them of over 0.2 eV (0.87 on average) were 58% off, and 86% had the right sign. So rev-vdW-DF2 missed our pass mark (0.2 eV and 25%, with differences under 50% off and 85% right in sign). RPBE met it. Trends between faces are barely tested. No measured case had a halogen, a precursor or a large ligand, or was on Mo or a silicide.", "A random 162 steps were searched again on PET-MAD alone, about three times as hard and from another seed. In rev-vdW-DF2 its top was over 0.1 eV lower (about 14% of a typical barrier) in 24, and that much higher in 11. Only 10 of the lower ones were converged saddles that lead to the products, and those were at most 0.5 eV lower.", "As a test of the program alone, VASP made r²SCAN+rVV10 single points on the same structures for 1099 steps of smaller fragments without spin. Its barriers differed from our DFT code's by a mean 0.004 eV (0.6% of their mean size), and by at most 0.03."], "outcome": "The top is a saddle that was converged on DFT's forces, with a negative curvature along its mode. DFT relaxations from its two sides gave the structures before and after it. Those could stop at 0.05 eV/Å, so either may be a shelf and no true minimum. It's the highest point of a path of several stages, not all of which DFT followed.", "top_above_the_reactants_eV": {"rev-vdW-DF2": 0.54, "r²SCAN+rVV10": 0.67, "optB88-vdW": 0.54, "RPBE": 0.8, "range": "0.26 eV, 41% of their mean size (0.13 eV without RPBE)"}, "top_above_the_free_molecule_eV": {"rev-vdW-DF2": 0.08, "r²SCAN+rVV10": 0.13, "optB88-vdW": 0.02, "RPBE": 0.99, "range": "0.97 eV, 318% of their mean size (0.11 eV without RPBE)", "signs": "too near zero to tell"}, "reaction_energy_eV": {"rev-vdW-DF2": -0.65, "r²SCAN+rVV10": -0.44, "optB88-vdW": -0.63, "RPBE": -0.41, "range": "0.24 eV, 45% of their mean size (0.21 eV without RPBE)", "signs": "agree"}, "rates": {"about": "By transition-state theory, at kT/h over the highest in free energy of the top and the two sides, with no tunnelling, diffusion or count of equivalent paths. Where two fragments meet, a constant is per site, and is to be multiplied by both coverages. The adsorbate's atoms vibrate harmonically on a rigid slab, with imaginary modes and those under 50 cm⁻¹ raised to that, which understates the entropy of what is loosely bound.", "°C": [200, 300, 400], "forward": {"rev-vdW-DF2_zero_point_change_to_the_top_eV": -0.06, "rev-vdW-DF2_prefactor_over_the_top_at_300_°C_per_s": "1.5e+12", "log10_rate_constant_per_s": {"rev-vdW-DF2": [7.0, 7.9, 8.6], "r²SCAN+rVV10": [5.7, 6.8, 7.7], "optB88-vdW": [7.0, 7.9, 8.6], "RPBE": [4.2, 5.7, 6.7], "range": [2.8, 2.2, 1.9], "range_without_RPBE": [1.3, 1.1, 0.9]}}, "backward": {"rev-vdW-DF2_zero_point_change_to_the_top_eV": 0.0, "rev-vdW-DF2_prefactor_over_the_top_at_300_°C_per_s": "3.1e+12", "log10_rate_constant_per_s": {"rev-vdW-DF2": [-0.2, 2.1, 3.6], "r²SCAN+rVV10": [0.7, 2.8, 4.2], "optB88-vdW": [0.1, 2.2, 3.8], "RPBE": [-0.4, 1.8, 3.4], "range": [1.1, 1.0, 0.8], "range_without_RPBE": [0.9, 0.7, 0.6]}}, "from_the_gas": {"about": "Of an ideal gas that is trapped at every collision, and then either leaves or takes this step, on 15 sites a nm².", "collisions_per_site_and_s_at_10_Pa": [7400.0, 6700.0, 6200.0], "log10_chance_per_collision": {"rev-vdW-DF2": [-4.5, -4.2, -4.0], "r²SCAN+rVV10": [-5.1, -4.7, -4.4], "optB88-vdW": [-3.9, -3.7, -3.6], "RPBE": [-14.2, -12.3, -10.8], "range": [10.3, 8.6, 7.2], "range_without_RPBE": [1.2, 1.0, 0.8]}}}, "in_rev-vdW-DF2": {"apart": {"SiClF3*": "Cl to 1 Mo", "F*": "F to 1 Mo", "SiClF2*": "Si to 1 Mo; Cl to 1 Mo"}, "along_the_path": {"before": {"eV_against_the_top_on_the_structures_mesh": -0.35, "parting_Si2–F3_Å": 1.81, "bonded": "F to 1 Mo (×2); Si to 1 Si"}, "top": {"eV_against_the_top_on_the_structures_mesh": 0.0, "parting_Si2–F3_Å": 2.33, "bonded": "Si to 1 Mo and 1 Si; F to 1 Mo"}, "after": {"eV_against_the_top_on_the_structures_mesh": -0.95, "parting_Si2–F3_Å": 4.31, "bonded": "Si to 1 Mo; F to 1 Mo"}}, "at_the_top": {"bonds_to_the_slab_Å": {"Si2–Mo(s)": [2.63], "Si2–Si(s)": [2.9], "F3–Mo(s)": [2.06]}, "own_bonds_Å": {"F1–Si2": 1.67, "Si2–F4": 1.6, "Si2–Cl5": 2.08}, "bader_charge_e": -0.96, "bader_charges_e": {"F1": -0.85, "Si2": 2.18, "F3": -0.72, "F4": -0.84, "Cl5": -0.72}, "work_function_eV": {"clean": 4.45, "with_it": 5.2}, "d_band_centre_of_the_bonded_atoms_when_clean_eV": -0.11, "largest_move_of_a_slab_atom_Å": 0.21, "wavenumbers_cm-1": "152i 37 57 74 93 120 137 198 219 263 353 412 493 668 846", "structure_Å": "F1 0.00 0.00 2.53; Si2 -0.31 -1.63 2.28; F3 -0.63 -3.90 1.88; F4 0.85 -2.25 3.19; Cl5 -2.13 -1.80 3.27; Si(s) -1.79 -2.22 -0.14; Mo(s) 0.01 -0.39 -0.02; Mo(s) -0.82 -4.70 -0.01"}}, "notes": ["SiClF3* is taken as it lands from the gas, with no full bond from its Si to the slab. A form with one may be much lower, and may be the one in which it lands on another face.", "In RPBE the reactant lies above the free molecule at this structure, so that method's rates here mean little."], "run_times": ["a search for a fragment's poses with the learned potential PET-MAD (89 atoms): 609 s on 16 vCPUs (AMD EPYC).", "a search for a step's saddles with the learned potential PET-MAD (89 atoms): 4,480 s on 16 vCPUs (AMD EPYC).", "rev-vdW-DF2 search for a saddle and its ends in our DFT code, with the learned potential PET-MAD choosing the steps (89 atoms): 11,081 s on 16 vCPUs (Intel Xeon).", "rev-vdW-DF2 relaxation of a slab in our DFT code (84 atoms): 23 s on 16 vCPUs (AMD EPYC).", "rev-vdW-DF2 single point on a slab in our DFT code, with a search for lower electronic states, 3 runs (84 to 89 atoms): 23 to 556 s each on 16 vCPUs (AMD EPYC, Intel Xeon).", "r²SCAN+rVV10 single point on a slab in our DFT code, with a search for lower electronic states, 2 runs (84 to 89 atoms): 89 to 168 s each on 16 vCPUs (AMD EPYC).", "optB88-vdW single point on a slab in our DFT code, with a search for lower electronic states, 2 runs (84 to 89 atoms): 34 to 104 s each on 16 vCPUs (AMD EPYC, Intel Xeon).", "RPBE single point on a slab in our DFT code, with a search for lower electronic states, 2 runs (84 to 89 atoms): 37 to 54 s each on 16 vCPUs (AMD EPYC).", "searches for saddles and their ends with a learned potential, and not DFT (89 atoms): 20 s on one shared H100.", "rev-vdW-DF2 force constants of an adsorbate by finite differences in our DFT code (89 atoms): 777 s on 16 vCPUs (Intel Xeon)."]}